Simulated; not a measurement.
{"formula": "TiV5", "space_group": "P-1", "property": "Bader charges", "method": {"name": "r²SCAN, with Bader's analysis of the density", "program": "our DFT code", "known_error": "In our tests on over 100 crystals, our DFT code's and VASP's mean charges of an element differed by 0.01 e in the median, and by about 0.3 e at most, in perchlorates, where our DFT code's match a calculation with all the electrons."}, "notes": ["Sites are numbered by element in the order of the structure's list, and are given only where an element's atoms differ by 0.05 e or more.", "A Bader charge is not an oxidation state: in a salt it's usually smaller, and in an alloy it also counts how the atoms share the space.", "Our own script averages the atoms' charges, and gives any maximum of the density on a bond between two like atoms of a non-metal or metalloid to those atoms.", "Electrons between the atoms, as in an electride, count as an atom's unless the density has a maximum there."], "caution": "The crystal's structure or ground state is in some doubt; see the notes after the results.", "structure": {"cell": {"a": 4.079, "b": 4.774, "c": 5.087, "alpha": 67.21, "beta": 69.14, "gamma": 72.86}, "sites": [["Ti", "1a", 0, 0, 0], ["V", "1g", 0, 0.5, 0.5], ["V", "2i", 0.3393, 0.3549, 0.9998], ["V", "2i", 0.3391, 0.8348, 0.4917]], "relaxed_in": "r²SCAN", "starting_structure": "a calculated one from the Alexandria database"}, "values": {"mean_charges_e": {"Ti": 0.86, "V": -0.17}, "charges_of_unlike_sites_e": {"V1": -0.09, "V2": -0.25, "V3": -0.13}, "mean_basin_volumes_Å3": {"Ti": 11.4, "V": 14.5}}, "ground_state": {"method": "r²SCAN", "program": "our DFT code", "energy_above_hull_meV_per_atom": 38, "magnetic_order": "antiferromagnetic"}, "notes_on_the_results": {"notes": ["The remaining notes are on the crystal's structure and ground state.", "DFT often gives a metal weak moments that the real one lacks, so this one's may not be real."]}, "run_times": {"this_property": ["Our DFT code, r²SCAN single point with Bader charges (12 atoms, 540 k-points, spin-polarised): 99 s on 16 vCPUs (AMD EPYC)."]}}